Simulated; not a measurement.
{"formula": "CsNa3PbO4", "space_group": "P-1", "property": "band gap", "method": {"name": "HSE06, without phonons or spin–orbit coupling, but for the values that name the coupling", "program": "dft", "known_error": "In our tests on 150 semiconductors to which it gave 1 to 4 eV, HSE06 missed the measured gap by 0.3 eV on average, and was up to about 1 eV too narrow in ionic ones."}, "notes": ["The change that spin–orbit coupling makes to the gap is from HSE06 made self-consistent with it."], "values": {"band_gap_eV": 3.03, "gap_type": "direct", "valence_top_at": "Γ", "conduction_bottom_at": "Γ", "least_direct_gap_eV": 3.03, "band_gap_with_spin_orbit_eV": 3.03, "least_direct_gap_with_spin_orbit_eV": 3.03}, "structure": {"cell": {"a": 6.757, "b": 8.701, "c": 11.625, "alpha": 82.3, "beta": 76.21, "gamma": 79.28}, "sites": [["Cs", "2i", 0.0022, 0.3821, 0.381], ["Cs", "2i", 0.0389, 0.1412, 0.1249], ["Na", "2i", 0.1798, 0.948, 0.3935], ["Na", "2i", 0.1876, 0.4453, 0.8966], ["Na", "2i", 0.195, 0.1806, 0.647], ["Na", "2i", 0.4296, 0.0446, 0.8768], ["Na", "2i", 0.4598, 0.5687, 0.3743], ["Na", "2i", 0.4748, 0.3227, 0.1154], ["Pb", "2i", 0.1735, 0.7058, 0.1481], ["Pb", "2i", 0.4425, 0.7967, 0.6317], ["O", "2i", 0.1358, 0.201, 0.8512], ["O", "2i", 0.1681, 0.7113, 0.3273], ["O", "2i", 0.1804, 0.9403, 0.5922], ["O", "2i", 0.1846, 0.4879, 0.0895], ["O", "2i", 0.3432, 0.6134, 0.7561], ["O", "2i", 0.372, 0.8411, 0.0322], ["O", "2i", 0.3809, 0.334, 0.5051], ["O", "2i", 0.3895, 0.1106, 0.2735]], "relaxed_in": "r²SCAN", "starting_structure": "a measured one from the Crystallography Open Database"}, "ground_state": {"method": "r²SCAN", "program": "dft", "energy_above_hull_meV_per_atom": 0, "band_gap_eV": 2.06, "band_gap_with_spin_orbit_eV": 2.06, "magnetic_order": "none"}, "run_times": {"this_property": ["HSE06 single point with band energies (36 atoms, 18 k-points, bands at 6 k-points): 44 s on 32 vCPUs (AMD EPYC).", "HSE06 single point (36 atoms, 8 k-points): 21 s on 32 vCPUs (AMD EPYC).", "HSE06+SOC single point (36 atoms, 8 k-points): 1.7 min on 32 vCPUs (AMD EPYC).", "Together these used 90 vCPU-minutes."]}}